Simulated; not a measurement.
{"formula": "PaSeBr2", "space_group": "P2_1/m", "property": "magnetic ground state among collinear orders", "method": {"name": "r²SCAN+rVV10", "program": "dft", "known_error": "On compounds of Ce, Yb and the actinides in our tests, it told rightly whether a magnet has a net moment or is an antiferromagnet in 29 of 41, and gave moments to 30 of 43 that have no magnetic order. Its competing phases and elements may have used any of our builds. Put on one zero, their energies agreed within 0.13 meV per atom in nine of ten, but about one magnetic run in fifty ended in another state."}, "notes": ["The moments are spins alone, and a site's is that within a sphere whose radius is about 0.4 of its atom's shortest bond.", "The values with spin–orbit coupling rest on a further run, with no atom moved and the spins started along c. All the others leave it out.", "Few compounds of Pa have been made, so a missing competing phase is likelier than usual.", "A partly filled 5f shell has several states in r²SCAN, and a calculation can end in one that is up to 0.1 eV per atom above the lowest, with another gap and another ranking of the magnetic orders.", "The moments on protactinium are the spins alone, without the orbital moment, which opposes the spin and is usually as large or larger. The real moments on protactinium, and their order, may be quite different, or they may vanish.", "The fillings of the 5f orbitals in these states weren't compared, so some of the difference between them may not be a coupling of the spins.", "r²SCAN puts the filled 5f levels of protactinium too high and the empty ones too low, so the real gap may be much wider than r²SCAN's, as it was by 1.5 to 2 eV in our tests of three dioxides.", "With spin–orbit coupling a gap in r²SCAN+rVV10 is usually too narrow, so it needn't be nearer the real one than the gap without."], "caution": "Some of these results are doubtful; see the notes after them.", "structure": {"cell": {"a": 6.609, "b": 4.272, "c": 9.726, "beta": 90.54}, "sites": [["Pa", "2e", 0.1012, 0.25, 0.1796], ["Se", "2e", 0.7606, 0.25, 0.9902], ["Br", "2e", 0.0842, 0.25, 0.6633], ["Br", "2e", 0.4361, 0.25, 0.338]], "relaxed_in": "r²SCAN+rVV10", "starting_structure": "a calculated one from the Alexandria database"}, "values": {"magnetic_order": "antiferromagnetic", "kind_of_order_is_decided_in_this_method": true, "net_moment_μB_per_formula_unit": 0.0, "site_moments_μB": {"Pa": [0.95, -0.95]}, "with_spin_orbit": {"sizes_of_spin_moments_μB": {"Pa": 0.86}}, "without_it_on_the_same_k_points": {"sizes_of_spin_moments_μB": {"Pa": 0.95}}, "list_of_orders": [{"order": "the ground state's order (spins opposed in all of the Pa–Pa pairs at 4.12 Å, half at 4.26 Å, none at 6.69 Å and half at 6.77 Å)", "energy_meV_per_magnetic_atom": -70}, {"order": "spins opposed in all of the Pa–Pa pairs at 4.12 Å, half at 4.26 Å, half at 6.69 Å and half at 6.77 Å", "energy_meV_per_magnetic_atom": -70}, {"order": "spins opposed in all of the Pa–Pa pairs at 4.12 Å, half at 4.26 Å, all at 6.69 Å and half at 6.77 Å", "energy_meV_per_magnetic_atom": -70}, {"order": "spins opposed in none of the Pa–Pa pairs at 4.12 Å, all at 4.26 Å, none at 6.69 Å and all at 6.77 Å", "energy_meV_per_magnetic_atom": -28}, {"order": "parallel spins", "energy_meV_per_magnetic_atom": 0}]}, "ground_state": {"method": "r²SCAN+rVV10", "program": "dft", "energy_above_hull_meV_per_atom": 75}, "notes_on_the_results": {"notes": ["By their coarse meshes of k-points, the list's energies can be several meV off.", "The crystal's relaxation moved far from the starting structure.", "Spins are opposed in all of the Pa–Pa pairs at 4.27 Å and in half at 4.30 Å. The spins form (010) layers 2.1 Å apart, two up and two down.", "This is the lowest state found from 17 collinear starts. The list's distances and energies, per Pa, are from rougher runs with fewer k-points, on the structure relaxed from parallel spins. With the two compared states relaxed and with the full k-points, this state lies 102 meV per Pa below parallel spins. The list leaves out further states, from 0.0 up. In the list, the state at 0 is a metal."]}}